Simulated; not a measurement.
{"what": "the O 1s and Si 2p XPS lines at a defect", "defect": "interstitial O", "place": "1.6 Å into the amorphous SiO₂ from interface 2, amorphous InGaZnO₄ over amorphous SiO₂", "stack": "amorphous SiO₂ on amorphous InGaZnO₄", "series": ["XPS lines: interstitial O in a stack of amorphous SiO₂ on amorphous InGaZnO₄, by its depth at interface 2, amorphous InGaZnO₄ over amorphous SiO₂"], "model": "The clean cell has 245 atoms and is 11.0 × 11.0 Å in the plane. It repeats 14 Å of amorphous InGaZnO₄ and 12 Å of amorphous SiO₂, with no vacuum. The periodic stack has 14 Å of amorphous InGaZnO₄ and 12 Å of amorphous SiO₂, with two abrupt interfaces and no hydrogen. Both glasses were melted and quenched together, with walls to keep their cations from mixing, on the learned potential NEP89, and then annealed on the learned potential PET-MAD, while a restraint kept the layers from polarising along the normal. This one was chosen from 8 that r²SCAN relaxed, by their energies, gaps, built-in fields and odd coordinations. r²SCAN aged it by keeping whichever of 644 local disturbances lowered it, and relaxed its atoms and its period at a fixed area. The disorder of so small a cell leaves a built-in field of about 0.6 V/nm in the amorphous SiO₂, in r²SCAN. It is one model of many possible local structures.", "method": "XPS binding energies by ΔSCF in VASP 6.6.1, with plane waves to 420 eV and PAW potentials, in the screened hybrid HSE06, the meta-GGA r²SCAN and the GGA PBEsol, each self-consistent. A binding energy is the total energy with one core electron taken from one atom, less the ground state's, with the atoms held. The valence electrons relax about the hole. The hole is spherical and has no spin, and the other core electrons are frozen, so there are no multiplets, spin–orbit splittings, satellites or widths. The structures were relaxed beforehand in our DFT code's HSE06. The runs have the one k-point (¼, ¼, ¼). The electron leaves the cell, and the hole's periodic images are removed by this study's own solution of Komsa and Pasquarello's model, with the layers' calculated optical permittivities. That leaves a lone hole at its nearest interface, with the thick layer on each side going on for ever, and with any layer of under 8.5 Å between them as it is. No layer has free carriers. The defect has the lowest form that a search found near its site, from starts that were built by rule or proposed by learned potentials. It's named as it was built, and its bonds show what it became. Only a few of the added and near atoms have a hole. Most near ones were picked for a bond to an added atom or for the largest change of their potential in our DFT code, so they aren't typical. Each charge has the spin that a search for lower electronic states found in our DFT code, and keeps it with the hole. Of the charges that stayed at the defect, those given are up to three that HSE06 has lowest as the Fermi level crosses the upper half of the gap of amorphous InGaZnO₄, with the one at its top, and the neutral one of a bare O vacancy. None under −4 was tried, and those over +4 only for some impurities and added protons. The defect's own images are removed by that model too, with static permittivities, and its cell is lined up with the clean stack at the far atoms. The PAW files are Ga_d, In_d, O, Si_GW and Zn. VASP's warning from BRMIX comes once, as a charged cell's run starts from neutral atoms' densities, and is harmless there. Where mixing didn't settle, a run went on by direct minimisation, and any error from FEXCP is that first try's.", "known_errors": "Against measurements, this study's HSE06 values (r²SCAN's at metals) were off on average by 0.32 eV (28.4%) in 55 shifts of atoms at interfaces or defects (with the right sign in 50 of the 51 of 0.3 eV or more), 0.33 eV (12.1%) in 16 shifts between layers (with the right sign in 16 of the 16 of 0.3 eV or more) and 0.42 eV (42% of a typical shift of 1 eV) in 38 lines counted from another element's or from a metal's Fermi level. Our marks are 25% with nine right signs in ten for each of the first two groups, and 0.5 eV for the third. By those, the first misses. Without GeO₂'s values, whose miss led us to change Ge's PAW file, the first group was 0.29 eV (26.6%) off, and the first misses. 49 more measured values have no calculated one. A measured peak's assignment to a bonding is itself often inferred, and some were measured on another shell, as Ga's and Ge's 3d. Of the shifts in the first two groups, O's 12 were 0.50 eV (32.1%) off; Si's 36 were 0.20 eV (10.8%) off. As a test of the frozen core, HSE06's shifts between gas molecules were set against all-electron ΔSCF in PySCF: O 1s was, on average over 15 shifts, 0.02 eV (1%) off; Si 2p was, on average over 5 shifts, 0.26 eV (12%) too large. In r²SCAN, a cell of twice the area moved six shifts in three clean stacks by up to 0.04 eV (4% of a shift of 1 eV), and a 4 × 4 mesh of k-points by up to 0.01. A shift between two layers includes this model's interface dipole. Its error can only be judged from the band offsets, which have the functional's own error too. In our DFT code's HSE06 its barrier for holes from amorphous InGaZnO₄ into amorphous SiO₂, as a mean over its interfaces, is 0.81 eV (51%) under one laboratory's measurement. Over this study's defects the size checks average 0.02, 0.03 and 0.07 eV at charges 0, ±1 and ±2 (about 9, 3 and 6% of the initial-state changes), though far-reaching forms have none. At ±3 and ±4, where few have one, the correction for the defect's images averages 0.4 eV (25%). No higher charge has one, so those are the least sure. ", "notes": ["With the defect in charge −2, the added atom has pushed one of the stack's own over 2 Å away; O217 lies 2.2 Å from its own site in the clean stack; 11 bonds beyond the defect's own atoms have formed or broken, so the changes include a rearrangement of the stack.", "A hole and its periodic images can pull an empty level under the filled ones, and the lowest state then has electrons in that level, which sudden photoemission need not put there. Where that happened or was likely, or the run didn't settle, the value is instead that of the state which direct minimisation reaches from the ground state's orbitals, with no empty bands, of which VASP warns. That is so in r²SCAN for O246 in charge 0 and O217 in charge 0.", "No value is given where the hole pulls an empty level under the filled ones, and draws electrons into it, which sudden photoemission need not do. That is so in PBEsol for O246 in charge 0 and O217 in charge 0."], "conventions": "A shift is positive where the binding energy is higher, and counts from a layer's mean line in the clean stack: O 1s from that of the amorphous InGaZnO₄ and Si 2p from that of the amorphous SiO₂. A mean line is that of the layer's regular inner atoms, with their mean initial state and the mean screening of up to three of them. A shift's initial-state part is that of the core's Kohn–Sham level in the ground state, and its final-state part is the rest, which comes from how the hole is screened. Each binding energy is calculated as a difference from the same line in a gas, and put on an absolute scale by the measured O 1s at 539.9 eV in H₂O (as given in Huang, J. Chem. Theory Comput., 20, 7990, 2024) and Si 2p at 107.3 eV in SiH₄ (as given in Ozaki, arXiv:1607.05544, 2016). A shift uses no measured value. The valence edge of amorphous InGaZnO₄ is its bulk's, at the layer's middle in the clean stack, in each functional's own bands, and a crystal's includes spin–orbit coupling. Its distance from this cell's last filled level is our DFT code's, with r²SCAN's for PBEsol. A measurement from the Fermi level is higher by that level's height over the edge. An IAO charge is an atom's charge in our DFT code's intrinsic atomic orbitals, in HSE06, without the hole. Atoms keep their numbers in the clean stack. A depth counts from the plane that divides two layers, which an interface's own atoms can lie on either side of. Interface 1 is amorphous InGaZnO₄ under amorphous SiO₂. Interface 2 is amorphous InGaZnO₄ over amorphous SiO₂. Added atoms follow the last. A change is an atom's binding energy with the defect, less its own in the clean stack. Places in Å count from the defect's centre, with z across the layers. In the model of the images the defect is three Gaussian charges of either sign, at that centre and 4 Å above and below it, which add up to its own and are fitted to the far atoms' levels. A size check is what a cell of twice the area, relaxed again, would add to a line's initial-state part, going by the potential at that atom in our DFT code's HSE06. The values don't include it.", "mean_lines_of_the_clean_stack": [{"line": "O 1s", "layer": "amorphous InGaZnO₄", "inner_atoms": 48, "of_which_a_hole_counts_in_the_mean": 3, "shift_eV": "the zero", "O 1s binding energy from the valence edge of amorphous InGaZnO₄, eV": {"HSE06": 527.8, "r²SCAN": 528.65, "PBEsol": 529.04}, "standard_deviation_of_their_initial_state_shifts_in_PBEsol_eV": 0.29, "slope_of_the_layer's_initial_state_shifts_along_z_in_PBEsol_eV_per_nm": -0.1, "part of the line that is screening by the other layers, in the continuum model, eV": 0.04}, {"line": "Si 2p", "layer": "amorphous SiO₂", "inner_atoms": 19, "of_which_a_hole_counts_in_the_mean": 3, "shift_eV": "the zero", "Si 2p binding energy from the valence edge of amorphous InGaZnO₄, eV": {"HSE06": 100.33, "r²SCAN": 101.15, "PBEsol": 101.21}, "standard_deviation_of_their_initial_state_shifts_in_PBEsol_eV": 0.23, "slope_of_the_layer's_initial_state_shifts_along_z_in_PBEsol_eV_per_nm": 0.53, "part of the line that is screening by the other layers, in the continuum model, eV": -0.11}, {"line": "O 1s", "layer": "amorphous SiO₂", "inner_atoms": 37, "of_which_a_hole_counts_in_the_mean": 3, "shift_eV": {"HSE06": 1.6, "r²SCAN": 1.64, "PBEsol": 1.53}, "O 1s binding energy from the valence edge of amorphous InGaZnO₄, eV": {"HSE06": 529.41, "r²SCAN": 530.29, "PBEsol": 530.57}, "standard_deviation_of_their_initial_state_shifts_in_PBEsol_eV": 0.22, "slope_of_the_layer's_initial_state_shifts_along_z_in_PBEsol_eV_per_nm": 0.53, "part of the line that is screening by the other layers, in the continuum model, eV": -0.09}], "the_same_atoms_in_the_clean_stack": [{"atom": "O217", "place": "1.5 Å into the amorphous SiO₂ from interface 2", "bonds_angstrom": {"Si160": 1.628, "Si152": 1.642}, "bond_angles_degrees": [151], "iao_charge": -0.91, "O 1s shift, eV": {"HSE06": 1.75, "r²SCAN": 1.77, "PBEsol": 1.64}, "parts_of_PBEsol's_shift_eV": {"initial_state": 0.02, "final_state": 1.62}}, {"atom": "Si160", "place": "2.4 Å into the amorphous SiO₂ from interface 2", "bonds_angstrom": {"O126": 1.601, "O124": 1.628, "O217": 1.628, "O120": 1.634}, "iao_charge": 1.82, "Si 2p shift, eV": {"PBEsol": 0.4}, "parts_of_PBEsol's_shift_eV": {"initial_state": 0.55, "final_state": -0.15}}], "with_the_defect": [{"charge": "0", "net_spin_moment_mu_B": 0, "Fermi levels at which our DFT code's HSE06 has it lowest of the charges that stayed at the defect, in eV over the valence edge of amorphous InGaZnO₄ where that layer comes nearest, in a gap of 2.62 eV": [0.0, 2.18], "place": "1.6 Å into the amorphous SiO₂ from interface 2", "new_bonds_angstrom": {"Si152–O246": 1.65, "O217–O246": 1.43}, "broken_bonds_angstrom": {"Si152–O217": 2.48}, "atoms_with_a_hole": [{"atom": "O246", "which": "added", "place": "1.6 Å into the amorphous SiO₂ from interface 2", "bonds_angstrom": {"O217": 1.433, "Si152": 1.653}, "bond_angles_degrees": [107], "O 1s shift, eV": {"HSE06": 2.85, "r²SCAN": 2.77}, "size_check_eV": 0.05}, {"atom": "O217", "which": "bonded to the added O", "place": "1.2 Å into the amorphous SiO₂ from interface 2", "bonds_angstrom": {"O246": 1.433, "Si160": 1.653}, "bond_angles_degrees": [107], "iao_charge": -0.51, "O 1s shift, eV": {"HSE06": 3.11, "r²SCAN": 3.04}, "change_eV": {"HSE06": 1.36, "r²SCAN": 1.28}, "size_check_eV": 0.04}, {"atom": "Si160", "which": "2.5 Å from the defect's centre", "place": "2.6 Å into the amorphous SiO₂ from interface 2", "bonds_angstrom": {"O126": 1.591, "O124": 1.605, "O120": 1.617, "O217": 1.653}, "iao_charge": 1.83, "Si 2p shift, eV": {"PBEsol": 0.09}, "parts_of_PBEsol's_shift_eV": {"initial_state": 0.28, "final_state": -0.19}, "change_eV": {"HSE06": -0.31, "r²SCAN": -0.31, "PBEsol": -0.31}, "parts_of_PBEsol's_change_eV": {"initial_state": -0.27, "final_state": -0.04}, "size_check_eV": 0.08}], "near_atoms_angstrom": {"O246": [0.0, 0.0, 0.0], "O217": [-0.33, 1.33, 0.4], "Si152": [-1.04, -1.01, 0.8], "O118": [-0.35, -2.42, 0.43], "Si160": [-0.35, 2.27, -0.96], "O99": [-2.52, -0.79, 0.2], "O90": [1.45, 2.21], "O132": [2.7, -0.28, -0.19], "O222": [-1.08, -0.79, 2.39], "O126": [-1.24, 1.53, -2.05], "Si155": [2.76, -0.01, 1.4], "O120": [1.14, 2.62, -1.5], "O110": [1.87, -0.08, -2.69], "Si163": [2.98, -0.73, -1.72], "Zn59": [-0.23, 0.63, 3.6], "Si154": [-3.66, 0.32, -0.11], "O124": [-1.05, 3.59, -0.36]}, "PBEsol's initial-state changes of the near atoms' lines, with no hole, eV": {"O217 1s": 1.53, "Si152 2p": -0.3, "O118 1s": -0.03, "Si160 2p": -0.27, "O99 1s": 0.15, "O90 1s": -0.08, "O132 1s": -0.1, "O222 1s": 0.12, "O126 1s": 0.17, "Si155 2p": -0.01, "O120 1s": 0.05, "O110 1s": -0.01, "Si163 2p": -0.04, "Zn59 2p": 0.04, "Si154 2p": 0.05, "O124 1s": -0.06}}, {"charge": "−2", "net_spin_moment_mu_B": 0, "Fermi levels at which our DFT code's HSE06 has it lowest of the charges that stayed at the defect, in eV over the valence edge of amorphous InGaZnO₄ where that layer comes nearest, in a gap of 2.62 eV": [2.18, 2.62], "place": "1.6 Å into the amorphous SiO₂ from interface 2", "new_bonds_angstrom": {"Ga6–O213": 2.09, "In29–O211": 2.17, "In39–O217": 2.19, "Zn54–O108": 2.23, "Si152–O246": 1.59, "Si160–O246": 1.73, "Si170–O217": 1.91}, "broken_bonds_angstrom": {"In29–O119": 3.86, "In29–O122": 3.51, "In34–O103": 2.95, "Zn54–O61": 2.8, "Zn59–O117": 2.66, "Si152–O217": 3.5}, "atoms_with_a_hole": [{"atom": "O246", "which": "added", "place": "1.6 Å into the amorphous SiO₂ from interface 2", "bonds_angstrom": {"Si152": 1.586, "Si160": 1.73}, "bond_angles_degrees": [148], "iao_charge": -0.9, "O 1s shift, eV": {"HSE06": -0.31, "r²SCAN": -0.25, "PBEsol": -0.26}, "parts_of_PBEsol's_shift_eV": {"initial_state": -1.76, "final_state": 1.5}}, {"atom": "O217", "which": "2.4 Å from the defect's centre", "place": "0.4 Å into the amorphous SiO₂ from interface 2", "bonds_angstrom": {"Si160": 1.795, "Si170": 1.906, "In39": 2.188}, "bond_angles_degrees": [91, 99, 123], "iao_charge": -0.93, "O 1s shift, eV": {"HSE06": -1.04, "r²SCAN": -1.0, "PBEsol": -0.95}, "parts_of_PBEsol's_shift_eV": {"initial_state": -1.51, "final_state": 0.56}, "change_eV": {"HSE06": -2.78, "r²SCAN": -2.77, "PBEsol": -2.59}, "parts_of_PBEsol's_change_eV": {"initial_state": -1.52}}, {"atom": "Si160", "which": "bonded to the added O", "place": "2.1 Å into the amorphous SiO₂ from interface 2", "bonds_angstrom": {"O126": 1.694, "O120": 1.702, "O124": 1.712, "O246": 1.73, "O217": 1.795}, "iao_charge": 1.72, "parts_of_PBEsol's_shift_eV": {"initial_state": -0.65, "final_state": -0.42}, "change_eV": {"HSE06": -1.57, "r²SCAN": -1.53, "PBEsol": -1.47}, "parts_of_PBEsol's_change_eV": {"initial_state": -1.21, "final_state": -0.26}}], "near_atoms_angstrom": {"O246": [0.0, 0.0, 0.0], "Si152": [-0.78, -1.23, 0.63], "Si160": [-0.03, 1.66], "O126": [-0.94, 1.17, -1.84], "O217": [2.09, 1.23], "O99": [-2.31, -1.25, 0.03], "O118": [-0.07, -2.69, 0.42], "O222": [-1.05, -1.14, 2.26], "O120": [1.5, 1.98, -1.17], "O90": [1.69, -0.11, 2.25], "O132": [2.84, -0.2], "Si155": [2.98, -0.41, 1.37], "O124": [-0.64, 3.25, -0.55], "O71": [-3.03, 1.37], "O110": [1.98, -0.55, -2.69], "Si154": [-3.4, -0.07], "Zn59": [0.03, 0.04, 3.46]}, "PBEsol's initial-state changes of the near atoms' lines, with no hole, eV": {"Si152 2p": -1.18, "Si160 2p": -1.21, "O126 1s": -1.71, "O217 1s": -1.52, "O99 1s": -0.77, "O118 1s": -0.93, "O222 1s": -0.5, "O120 1s": -1.35, "O90 1s": -0.86, "O132 1s": -0.73, "Si155 2p": -0.68, "O124 1s": -2.45, "O71 1s": -0.68, "O110 1s": -0.87, "Si154 2p": -0.61, "Zn59 2p": -0.84}}], "agreement_of_the_functionals_on_the_changes": {"margin": 0.1, "all methods": {"on_each_atom's_sign": {"agree": 4, "disagree": 0}, "on_each_pair's_order": {"agree": 6, "disagree": 0}}, "r²SCAN against HSE06": {"on_each_atom's_sign": {"agree": 4, "disagree": 0}, "on_each_pair's_order": {"agree": 6, "disagree": 0}, "mean_difference": -0.0075, "mean_absolute_difference_as_percent_of_the_mean_size": 2.2, "mean_absolute_difference_in_changes_between_atoms_as_percent_of_their_mean_size": 2.7}, "PBEsol against HSE06": {"on_each_atom's_sign": {"agree": 3, "disagree": 0}, "on_each_pair's_order": {"agree": 3, "disagree": 0}, "mean_difference": 0.0967, "mean_absolute_difference_as_percent_of_the_mean_size": 6.2, "mean_absolute_difference_in_changes_between_atoms_as_percent_of_their_mean_size": 7.7}}, "median minutes for one hole on 32 CPUs, with each functional starting from the last one's orbitals": {"PBEsol": 7.0, "r²SCAN": 7.4, "HSE06": 67.2}, "run_times": ["single points of the ground state in VASP, in PBEsol, then r²SCAN, then HSE06, 3 runs (245 to 246 atoms): 4,713 to 6,890 s each on 32 vCPUs (AMD EPYC, Intel Xeon).", "single points with a core hole in VASP, in PBEsol, then r²SCAN, then HSE06, 17 runs (245 to 246 atoms): 2,835 to 8,041 s each on 32 vCPUs (AMD EPYC, Intel Xeon).", "single points with a core hole and no empty bands in VASP, from PBEsol's ground state, in PBEsol, then r²SCAN, 2 runs (246 atoms): 1,301 to 1,605 s each on 32 vCPUs (AMD EPYC)."]}